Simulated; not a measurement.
{"formula": "La6Ge2RuS14", "space_group": "P3", "property": "refractive index and optical absorption", "method": {"name": "r²SCAN by independent particles, moved to HSE06's gap, without excitons, local fields, phonons or spin–orbit coupling", "program": "dft", "known_error": "In our tests on 54 crystals with direct gaps over 1.2 eV, it missed the refractive index measured below the gap by 3% on average, while Abbe numbers were about a quarter too high, and absorption near the edge was often only half the measured."}, "notes": ["r²SCAN misplaces the f levels of La, so the transitions from or to them are unreliable.", "The onsets share the error of HSE06's gap. In our tests on 13 compounds of Ru, Rh or Os without moments, to which it gave under 2.3 eV, HSE06's gap was always wider than the measured one, by 0.35 eV on average.", "The remaining notes are on the crystal's structure and ground state.", "The gap in r²SCAN is typically 20 to 30% too narrow, by our tests."], "structure": {"cell": {"a": 10.315, "c": 5.864}, "sites": [["La", "3d", 0.0202, 0.4605, 0], ["La", "3d", 0.3117, 0.2078, 0.4952], ["Ge", "1a", 0, 0, 0.9176], ["Ge", "1b", "1/3", "2/3", 0.4128], ["Ru", "1c", "2/3", "1/3", 0.265], ["S", "1a", 0, 0, 0.289], ["S", "1b", "1/3", "2/3", 0.7844], ["S", "3d", 0.0799, 0.2266, 0.7713], ["S", "3d", 0.1902, 0.7502, 0.2666], ["S", "3d", 0.432, 0.2476, 0.0355], ["S", "3d", 0.513, 0.098, 0.4875]], "relaxed_in": "r²SCAN", "starting_structure": "a guess, made by putting other elements into another crystal's structure, and relaxing or resizing it with learned potentials"}, "values": {"refractive_index_at_long_wavelengths": 2.57, "electronic_permittivity": 6.62, "refractive_index_at_589_nm": 2.77, "refractive_index_at_589_nm_by_polarisation": {"across c": 2.8, "along c": 2.71}, "birefringence_at_long_wavelengths": 0.056, "birefringence_at_589_nm": 0.093, "abbe_number": null, "onset_of_direct_absorption_at_1_per_μm_eV": 2.25, "onset_above_band_gap_eV": 0.04, "onset_of_direct_absorption_at_10_per_μm_eV": 3.42, "direct_absorption_at_589_nm_per_μm": 0, "efficiency_of_an_ideal_solar_cell_0.5_μm_thick_by_direct_absorption_percent": 14.9}, "ground_state": {"method": "r²SCAN", "program": "dft", "energy_above_hull_meV_per_atom": 0, "magnetic_order": "none"}, "notes_on_the_results": {"notes": ["Every transition is moved up by 0.68 eV, which makes the least direct gap 2.22 eV, as in HSE06. That is also its band gap, to within 0.02 eV.", "The transition across r²SCAN's least direct gap, at M, is weak: its Kane energy 2|p|²/m is 0.07 eV, as a mean over polarisations (0.10 across c and 0.01 along c). The first transition at that point whose mean Kane energy is 1 eV or more lies 1.81 eV higher.", "Some polarisation reaches 1 per μm at 2.23 eV, and at 2.50 eV all of them do, a spread of 0.27 eV. By axis, it is first reached at 2.23 eV across c and 2.50 eV along c. In between, the strongest absorption falls back to 1.2 per μm, at 2.44 eV.", "Up to 9 eV, the mean ε₂, smoothed, has peaks of 0.82 at 2.8 eV, 8.7 at 5.3 eV and 9.4 at 7.0 eV.", "The mean index rises by 0.1861 from 656 to 486 nm, for an Abbe number of 9.5, which doesn't count, since the crystal absorbs at or near those wavelengths.", "Sunlight (AM1.5G) offers 10.4 mA/cm² above the band gap of 2.21 eV, of which a film 500 nm thick on a mirror, with no reflection at its front, absorbs 8.5. With only the radiative loss of a perfect absorber with that gap, a film's efficiency would be 14.9%."]}, "run_times": {"this_property": ["HSE06 single point with band energies (23 atoms, 36 k-points, bands at 3 k-points): 63 s on 32 vCPUs (AMD EPYC).", "r²SCAN single point with independent-particle optics, 2 runs (23 atoms, 36 k-points): 63 s (1 k-point for the optics, 116 empty bands) and 19 min (177 empty bands) on 4 vCPUs (AMD EPYC).", "Together these used 1.9 vCPU-hours."]}}